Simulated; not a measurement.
{"formula": "Ba2AuScO6", "space_group": "Fm-3m", "property": "spin–orbit splittings at the band edges", "method": {"name": "r²SCAN with spin–orbit coupling", "program": "dft", "known_error": "In our tests on 11 semiconductors with no atom heavier than tellurium, r²SCAN's split-off energies were typically 5% under the measured ones (in Carrier and Wei, arXiv:cond-mat/0403409), while its gaps are usually too narrow, and its spin splittings have had only one test against measurement (Sakano et al., arXiv:1205.3005)."}, "notes": ["The bands, and so the gap, were made self-consistent with spin–orbit coupling, with no atom moved.", "The crystal has an inversion, which with time reversal keeps every level twofold, so no band's spins are split.", "The remaining notes are on the crystal's structure and ground state.", "In our tests on compounds of Rh, Ir, Pd, Pt or Au with oxygen or a halogen, the gap in r²SCAN was typically 30 to 50% narrower than HSE06's, which may itself be too wide."], "values": {"r²SCAN_gap_without_the_coupling_eV": 1.73, "r²SCAN_gap_with_the_coupling_eV": 1.66, "valence_top_at": "X", "conduction_bottom_at": "Γ", "valence_spin_splitting_meV": 0, "valence_spin_splitting_coefficient_α_eV_Å": 0, "conduction_spin_splitting_meV": 0, "conduction_spin_splitting_coefficient_α_eV_Å": 0}, "structure": {"cell": {"a": 8.189}, "sites": [["Ba", "8c", 0.25, 0.25, 0.25], ["Au", "4a", 0, 0, 0], ["Sc", "4b", 0.5, 0.5, 0.5], ["O", "24e", 0.2449, 0, 0]], "relaxed_in": "r²SCAN", "starting_structure": "a calculated one from the Open Quantum Materials Database"}, "ground_state": {"method": "r²SCAN", "program": "dft", "energy_above_hull_meV_per_atom": 1, "magnetic_order": "none"}, "notes_on_the_results": {"notes": ["Without the coupling, the valence edge at X has three levels within 124 meV. With it, the second pair of levels there lies 242 meV lower than the first, and the third 286 meV lower. The closest fit to one threefold level has a split-off energy of 249 meV, with the reverse of the coupling's sign in p orbitals. That doesn't count as a value, since the fit misses one of the levels by 26 meV.", "Without the coupling, the conduction edge isn't a threefold level that lies clear of the other bands, so it gets no split-off energy."]}, "run_times": {"this_property": ["r²SCAN+SOC single point with band energies (10 atoms, 4×4×4 k-mesh, with a search for the band edges over many further k-points): 7 s on 16 vCPUs (AMD EPYC)."]}}